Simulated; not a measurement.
{"formula": "CsK2MoS4", "space_group": "Fmm2", "property": "magnetic ground state among collinear orders", "method": {"name": "r²SCAN+rVV10", "program": "dft", "known_error": "On insulators without a U in our tests, it told rightly whether a magnet has a net moment or is an antiferromagnet in 124 of 135, missed measured ordered moments by 0.4 μB on average, and gave an order to 9 of 22 that really have none. Its competing phases and elements may have used any of our builds. Put on one zero, their energies agreed within 0.13 meV per atom in nine of ten, but about one magnetic run in fifty ended in another state."}, "notes": ["The moments are spins alone, and a site's is that within a sphere whose radius is about 0.4 of its atom's shortest bond."], "caution": "Some of these results are doubtful; see the notes after them.", "values": {"magnetic_order": "antiferromagnetic", "kind_of_order_is_decided_in_this_method": true, "net_moment_μB_per_formula_unit": 0.0, "site_moments_μB": {"Mo": [0.54, -0.54, 0.51, -0.51]}, "list_of_orders": [{"order": "spins opposed in none of the Mo–Mo pairs at 6.50 Å and all at 7.19 Å", "energy_meV_per_magnetic_atom": -1.5}, {"order": "parallel spins", "energy_meV_per_magnetic_atom": 0}, {"order": "spins opposed in none of the Mo–Mo pairs at 6.50 Å and half at 7.19 Å", "energy_meV_per_magnetic_atom": 0.3}, {"order": "the ground state's order (spins opposed in 3/4 of the Mo–Mo pairs at 6.50 Å and 3/4 at 7.19 Å)", "energy_meV_per_magnetic_atom": 9.0}, {"order": "spins opposed in all of the Mo–Mo pairs at 6.50 Å and all at 7.19 Å", "energy_meV_per_magnetic_atom": 12.4}]}, "structure": {"cell": {"a": 9.982, "b": 11.701, "c": 8.349}, "sites": [["Cs", "4a", 0, 0, 0], ["K", "8b", 0.25, 0.25, 0.1024], ["Mo", "4a", 0, 0, 0.4986], ["S", "8c", 0, 0.1659, 0.3586], ["S", "8d", 0.1782, 0, 0.6587]], "relaxed_in": "r²SCAN+rVV10", "starting_structure": "a calculated one from the Alexandria database"}, "ground_state": {"method": "r²SCAN+rVV10", "program": "dft", "energy_above_hull_meV_per_atom": 42}, "notes_on_the_results": {"notes": ["By their coarse meshes of k-points, the list's energies can be several meV off.", "Spins are opposed in 3/4 of the Mo–Mo pairs at 6.51 Å and in 3/4 at 7.19 Å. With its spins parallel, the net moment is 1.00 μB per formula unit, which counts the spin outside the spheres too.", "This is the lowest state found from eight collinear starts. The list's distances and energies, per Mo, are from rougher runs with fewer k-points, on the structure relaxed from parallel spins. With the two compared states relaxed and with the full k-points, this state lies 2.8 meV per Mo below parallel spins. The order that is lowest in the list ends 2.3 meV per Mo above this one. The list leaves out further states, from +12.9 up.", "In its magnetic order, a distortion strains the crystal by up to 0.3% and shifts atoms by up to 0.07 Å, which is averaged out in the structure that is given.", "Calculated moments can open a gap as narrow as this crystal's in one that is really a metal, as r²SCAN's do in TaSe₂, though a real gap may also be wider."]}}